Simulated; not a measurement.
{"formula": "C4H8ClN5", "space_group": "P-1", "property": "electric field gradients and quadrupole couplings", "method": {"name": "r²SCAN+rVV10", "program": "dft", "known_error": "In our tests on 74 crystals, 83 quadrupole couplings of various elements lay typically 10% from the measured ones, and within 25% four times in five, though small ones can be far off."}, "notes": ["The gradients are for atoms at rest. Vzz is the tensor's principal value of largest size. A coupling is the size of eQVzz/h, for the isotope's tabulated quadrupole moment Q (Stone, IAEA, INDC(NDS)-0833, 2021). A site's number counts its element's sites in the structure's order.", "Our tests had no ²H, and no ¹⁴N in a molecule. Where water or a CH₃, NH₃ or NH₄ group turns, a measured coupling is an average, and can be far smaller.", "The remaining notes are on the crystal's structure and ground state.", "In a crystal of molecules, the gap in r²SCAN+rVV10 was typically 35 to 45% narrower than by G₀W₀ in our tests."], "caution": "Some of these results are doubtful; see the notes after them.", "structure": {"cell": {"a": 5.274, "b": 7.901, "c": 9.35, "alpha": 67.73, "beta": 77.37, "gamma": 69.88}, "sites": [["C", "2i", 0.0231, 0.3649, 0.3382], ["C", "2i", 0.0372, 0.9474, 0.8532], ["C", "2i", 0.0817, 0.8527, 0.7375], ["C", "2i", 0.2888, 0.789, 0.5157], ["H", "2i", 0.0641, 0.0896, 0.7978], ["H", "2i", 0.1631, 0.0442, 0.0828], ["H", "2i", 0.151, 0.5489, 0.3888], ["H", "2i", 0.1878, 0.2986, 0.1329], ["H", "2i", 0.1909, 0.8618, 0.9355], ["H", "2i", 0.2971, 0.514, 0.2122], ["H", "2i", 0.4365, 0.0785, 0.6179], ["H", "2i", 0.5016, 0.7642, 0.3085], ["N", "2i", 0.0621, 0.2697, 0.2364], ["N", "2i", 0.1516, 0.6659, 0.5346], ["N", "2i", 0.1649, 0.4842, 0.3095], ["N", "2i", 0.2583, 0.8858, 0.6156], ["N", "2i", 0.4659, 0.8257, 0.392], ["Cl", "2i", 0.4028, 0.3261, 0.9141]], "relaxed_in": "r²SCAN+rVV10", "starting_structure": "a measured one from the Crystallography Open Database"}, "values": {"sites": {"C1": {"Vzz_1e21_V_per_m2": 2.57, "asymmetry": 0.72}, "C2": {"Vzz_1e21_V_per_m2": 1.34, "asymmetry": 0.35}, "C3": {"Vzz_1e21_V_per_m2": 4.04, "asymmetry": 0.83}, "C4": {"Vzz_1e21_V_per_m2": 2.97, "asymmetry": 0.17}, "H1": {"Vzz_1e21_V_per_m2": 2.81, "asymmetry": 0.05, "isotope": "2H", "quadrupole_coupling_size_MHz": 0.194, "highest_NQR_line_MHz": 0.148}, "H2": {"Vzz_1e21_V_per_m2": 2.71, "asymmetry": 0.08, "isotope": "2H", "quadrupole_coupling_size_MHz": 0.187, "highest_NQR_line_MHz": 0.144}, "H3": {"Vzz_1e21_V_per_m2": 2.84, "asymmetry": 0.21, "isotope": "2H", "quadrupole_coupling_size_MHz": 0.196, "highest_NQR_line_MHz": 0.157}, "H4": {"Vzz_1e21_V_per_m2": 2.48, "asymmetry": 0.22, "isotope": "2H", "quadrupole_coupling_size_MHz": 0.171, "highest_NQR_line_MHz": 0.138}, "H5": {"Vzz_1e21_V_per_m2": 2.52, "asymmetry": 0.04, "isotope": "2H", "quadrupole_coupling_size_MHz": 0.174, "highest_NQR_line_MHz": 0.133}, "H6": {"Vzz_1e21_V_per_m2": 3.13, "asymmetry": 0.17, "isotope": "2H", "quadrupole_coupling_size_MHz": 0.216, "highest_NQR_line_MHz": 0.171}, "H7": {"Vzz_1e21_V_per_m2": 3.08, "asymmetry": 0.19, "isotope": "2H", "quadrupole_coupling_size_MHz": 0.213, "highest_NQR_line_MHz": 0.17}, "H8": {"Vzz_1e21_V_per_m2": 3.19, "asymmetry": 0.17, "isotope": "2H", "quadrupole_coupling_size_MHz": 0.22, "highest_NQR_line_MHz": 0.175}, "N1": {"Vzz_1e21_V_per_m2": -5.46, "asymmetry": 0.51, "isotope": "14N", "quadrupole_coupling_size_MHz": 2.7, "highest_NQR_line_MHz": 2.37}, "N2": {"Vzz_1e21_V_per_m2": 5.94, "asymmetry": 0.95, "isotope": "14N", "quadrupole_coupling_size_MHz": 2.94, "highest_NQR_line_MHz": 2.9}, "N3": {"Vzz_1e21_V_per_m2": -6.25, "asymmetry": 0.5, "isotope": "14N", "quadrupole_coupling_size_MHz": 3.09, "highest_NQR_line_MHz": 2.7}, "N4": {"Vzz_1e21_V_per_m2": -6.49, "asymmetry": 0.57, "isotope": "14N", "quadrupole_coupling_size_MHz": 3.21, "highest_NQR_line_MHz": 2.87}, "N5": {"Vzz_1e21_V_per_m2": -6.32, "asymmetry": 0.39, "isotope": "14N", "quadrupole_coupling_size_MHz": 3.12, "highest_NQR_line_MHz": 2.65}, "Cl": {"Vzz_1e21_V_per_m2": 3.43, "asymmetry": 0.54, "Vzz_axis": "towards a neighbouring H", "isotope": "35Cl", "quadrupole_coupling_size_MHz": 6.77, "highest_NQR_line_MHz": 3.55}}}, "ground_state": {"method": "r²SCAN+rVV10", "program": "dft", "energy_above_hull_meV_per_atom": 69, "magnetic_order": "none"}, "notes_on_the_results": {"notes": ["By Löwdin's projections, Cl's p orbital along the axis of Vzz holds 1.85 electrons, and the two across it 1.93 each on average. These counts move charge from anions to cations, so they compare only between sites with like neighbours, and to about 0.03 electron. In our tests an imbalance of under 0.2 electron followed the gradient poorly.", "Where the asymmetry is near 1, Vzz's sign and axis say little.", "The remaining notes are on the crystal's structure and ground state.", "Its volume ends 5% smaller and its cell's a ends 7% shorter than in the measured structure from which it began. The calculation leaves out thermal and zero-point expansion."]}, "run_times": {"this_property": ["r²SCAN+rVV10 single point with electric field gradients (36 atoms, 140 k-points): 13 s on 16 vCPUs (Intel Xeon).", "r²SCAN+rVV10 single point (36 atoms, 140 k-points): 47 s on 16 vCPUs (Intel Xeon).", "Together these used 16 vCPU-minutes."]}}